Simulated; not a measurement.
{"step": "SiH3SiH2SiH2* → SiH2SiH2* + SiH3*", "face": "IrSi(011)", "about": "Part of a network of reactions for the thermal atomic layer deposition of IrSi on itself. The slab was cut from the crystal at rev-vdW-DF2's lattice (a = 5.556, b = 3.295, c = 6.265 Å), and is 7.4 Å thick, with its lowest 50% of atoms held and Si outermost. In rev-vdW-DF2 it had the lowest surface energy, by only 1 to 3%, of 38 endings of 9 low-index faces that aren't polar, each in its smallest cell, at chemical potentials midway between those of the film's equilibria with its two neighbouring solids. In rev-vdW-DF2's tests of this slab with Cl, CO and an adatom, a finer k-mesh than the energies' moved an energy of adsorption by up to 0.03 eV (1.6%), and more held layers by 0.07 eV (4.1%), where the percentages are of those energies' mean size.", "method": "Plane-wave PAW DFT in our DFT code. rev-vdW-DF2 made the structures and vibrations, from starts that learned potentials proposed, and r²SCAN+rVV10, optB88-vdW and RPBE are single points on those structures. optB88-vdW is close kin to rev-vdW-DF2, so their agreement shows little, and RPBE has no dispersion, so it binds large fragments too weakly. A star marks what is adsorbed. Each fragment is alone in its cell on a clean face, where a film that grows is crowded and rough. Energies are electronic, with no zero-point energy unless they say so. The slab is Ir48Si48, with its lowest 48 atoms held, in a cell of 1.57 nm² by 25 Å, with a dipole correction. Its k-mesh is 2×2 shifted for structures and 2×2 shifted for energies, which are extrapolated from a Gaussian smearing of 0.2 eV. Each energy had a search for lower electronic states. rev-vdW-DF2's also tested for a magnet, and the other methods have spin only where it found one. Reactants and products are each at their lowest found, and apart, from runs that aren't among those timed here.", "search": "The learned potential PET-MAD began 36 scans and 80 guesses with the bonds half made, and refined the lowest.", "known_errors": ["Against 9 binding energies of H, O and small molecules on Ru, Rh and Ir, derived from measurements, the mean absolute error was 0.33 eV (29% of the mean size) in rev-vdW-DF2, 0.49 (43%) in r²SCAN+rVV10, 0.33 (29%) in optB88-vdW and 0.29 (25%) in RPBE. In rev-vdW-DF2, all of them were too strong. RPBE's error is mostly that of NH₃ and two alkanes, which it binds too weakly or not at all. In rev-vdW-DF2, 7 differences between them of over 0.2 eV (0.61 on average) were 25% off, and 100% had the right sign. So rev-vdW-DF2 missed our pass mark (0.2 eV and 25%, with differences under 50% off and 85% right in sign). Trends between faces are barely tested. No measured case had a halogen, a precursor or a large ligand, or was on Mo or a compound.", "A random 162 steps were searched again on PET-MAD alone, about three times as hard and from another seed. In rev-vdW-DF2 its top was over 0.1 eV lower (about 14% of a typical barrier) in 24, and that much higher in 11. Only 10 of the lower ones were converged saddles that lead to the products, and those were at most 0.5 eV lower.", "As a test of the program alone, VASP made r²SCAN+rVV10 single points on the same structures for 1099 steps of smaller fragments without spin. Its barriers differed from our DFT code's by a mean 0.004 eV (0.6% of their mean size), and by at most 0.03."], "outcome": "Its barrier is unknown, which doesn't show that the step is slow. The search with the potential found no path from these reactants to these products.", "reaction_energy_eV": {"rev-vdW-DF2": -1.05, "r²SCAN+rVV10": -1.23, "optB88-vdW": -0.91, "RPBE": -0.99, "range": "0.32 eV, 31% of their mean size (0.32 eV without RPBE)", "signs": "agree"}, "doubts": ["Some of these results are doubtful; see the notes after them."], "notes_on_the_results": {"doubts": ["SiH2SiH2* has a pose 0.40 eV lower in rev-vdW-DF2 that counts as broken, though its Si–H distance is only 2.20 Å, so its energy depends on where a bond is taken to end."]}, "run_times": ["a search for a fragment's poses with the learned potential PET-MAD (106 atoms): 821 s on 16 vCPUs (Intel Xeon).", "a search for a step's saddles with the learned potential PET-MAD (106 atoms): 2,897 s on 16 vCPUs (Intel Xeon)."]}